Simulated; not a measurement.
{"fragment": "SiCH3", "formula": "SiCH3", "face": "ZrSi₂(021)", "about": "Part of a network of reactions for the thermal atomic layer deposition of ZrSi2 on itself. The slab was cut from the crystal at rev-vdW-DF2's lattice (a = 3.698, b = 14.789, c = 3.674 Å), and is 8.9 Å thick, with its lowest 56% of atoms held and Si outermost. In rev-vdW-DF2 it had the lowest surface energy, by only 2.8%, of 36 endings of 9 low-index faces that aren't polar, each in its smallest cell, at chemical potentials midway between those of the film's equilibria with its two neighbouring solids. In rev-vdW-DF2's tests of this slab with Cl, CO and an adatom, a finer k-mesh than the energies' moved an energy of adsorption by up to 0.02 eV (1.3%), a wider cell (where the site was the same) by 0.03 eV (2.3%), and more held layers by 0.10 eV (7.1%), where the percentages are of those energies' mean size. By rev-vdW-DF2's static energies this ending would take up more Si even at the film's Si-poor limit, so a lone fragment here binds to a face that would probably be partly covered.", "method": "Plane-wave PAW DFT. rev-vdW-DF2 made the structures and vibrations, from starts that learned potentials proposed, and r²SCAN+rVV10, optB88-vdW and RPBE are single points on those structures. optB88-vdW is close kin to rev-vdW-DF2, so their agreement shows little, and RPBE has no dispersion, so it binds large fragments too weakly. A star marks what is adsorbed. Each fragment is alone in its cell on a clean face, where a film that grows is crowded and rough. Energies are electronic, with no zero-point energy unless they say so. The slab is Zr18Si36, with its lowest 30 atoms held, in a cell of 0.92 nm² by 25 Å, with a dipole correction. Its k-mesh is 2×2 shifted for structures and 3×3 for energies, which are extrapolated from a Gaussian smearing of 0.2 eV. Each energy had a search for lower electronic states. rev-vdW-DF2's also tested for a magnet, and the other methods have spin only where it found one. Free molecules and solids were relaxed in rev-vdW-DF2 too, in cells and meshes of their own, and each method has one cutoff for them and the slab. Atoms count as bonded within 1.22 times the sum of their covalent radii plus 0.1 Å, and hollows of different stacking aren't told apart. Wavenumbers are with the slab held still, so by the reduced mass the stretch of a bond to one of its atoms is too low, by up to about half where that atom is much the lighter.", "search": "The learned potential PET-MAD relaxed 40 starts, which were made by docking it at random sites. It then tried 16 changes to the lowest. Another learned potential relaxed 96 more starts. DFT relaxed 2 of the proposed structures.", "known_errors": ["Against 9 binding energies of H, O and small molecules on Ru, Rh and Ir, derived from measurements, the mean absolute error was 0.33 eV (29% of the mean size) in rev-vdW-DF2, 0.49 (43%) in r²SCAN+rVV10, 0.33 (29%) in optB88-vdW and 0.29 (25%) in RPBE. In rev-vdW-DF2, all of them were too strong. RPBE's error is mostly that of NH₃ and two alkanes, which it binds too weakly or not at all. In rev-vdW-DF2, 7 differences between them of over 0.2 eV (0.61 on average) were 25% off, and 100% had the right sign. So rev-vdW-DF2 missed our pass mark (0.2 eV and 25%, with differences under 50% off and 85% right in sign). Trends between faces are barely tested. No measured case had a halogen, a precursor or a large ligand, or was on Mo or a compound.", "A random 75 early fragments were searched again, about three times as hard and from another seed. In rev-vdW-DF2 that found a state over 0.1 eV lower (3% of a mean formation energy) in 6 of them, by at most 0.8 eV. The larger ones among them had had about 50 to 65 starts on PET-MAD, where later ones have 112."], "formation_energy_eV": {"reaction": "CH4(g) + SiH4(g) → SiCH3* + 2.5 H2(g)", "rev-vdW-DF2": -0.6, "r²SCAN+rVV10": -0.62, "optB88-vdW": -0.45, "RPBE": -0.17, "range": "0.45 eV, 98% of their mean size (0.17 eV without RPBE)", "signs": "agree"}, "in_rev-vdW-DF2": {"bonded": "Si to 3 Si and 2 Zr", "bonds_to_the_slab_Å": {"Si5–Si(s)": [2.42, 2.42, 2.79], "Si5–Zr(s)": [2.96, 2.96]}, "own_bonds_Å": {"C1–H2": 1.1, "C1–H3": 1.1, "C1–H4": 1.1, "C1–Si5": 1.89}, "bader_charge_e": -0.1, "bader_charges_e": {"C1": -0.7, "H2": 0.03, "H3": 0.03, "H4": 0.03, "Si5": 0.52}, "work_function_eV": {"clean": 4.95, "with_it": 4.44}, "d_band_centre_of_the_bonded_atoms_when_clean_eV": 1.31, "largest_move_of_a_slab_atom_Å": 0.17, "wavenumbers_cm-1": "84 92 113 165 209 255 664 724 740 1210 1393 1394 2942 3023 3025", "poses_and_their_eV_above_it_on_the_structures_mesh": [["Si to 2 Si and 2 Zr", -0.06], ["Si to 3 Si and 2 Zr", 0.0]], "structure_Å": "C1 0.00 0.00 2.56; H2 -0.92 -0.49 2.90; H3 0.00 1.05 2.89; H4 0.86 -0.51 3.01; Si5 0.11 -0.08 0.67; Si(s) 0.42 -0.29 -2.10; Zr(s) -0.19 2.28 -1.10; Zr(s) -2.19 -0.69 -1.10; Si(s) 0.07 -2.21 -0.48; Si(s) 2.07 0.77 -0.48"}, "run_times": ["a search for a fragment's poses with the learned potential PET-MAD (59 atoms): 134 s on 16 vCPUs (Intel Xeon).", "relaxations with a learned potential, and not DFT (59 atoms): 8 s on one shared H100.", "rev-vdW-DF2 relaxation of a slab, 3 runs (54 to 59 atoms): 18 to 98 s each on 16 vCPUs (AMD EPYC).", "rev-vdW-DF2 single point on a slab, with a search for lower electronic states, 4 runs (54 to 59 atoms): 11 to 403 s each on 16 vCPUs (AMD EPYC, Intel Xeon).", "r²SCAN+rVV10 single point on a slab, with a search for lower electronic states, 2 runs (54 to 59 atoms): 105 to 191 s each on 16 vCPUs (Intel Xeon).", "optB88-vdW single point on a slab, with a search for lower electronic states, 2 runs (54 to 59 atoms): 31 to 50 s each on 16 vCPUs (AMD EPYC, Intel Xeon).", "RPBE single point on a slab, with a search for lower electronic states, 2 runs (54 to 59 atoms): 16 to 24 s each on 16 vCPUs (AMD EPYC).", "rev-vdW-DF2 force constants of an adsorbate by finite differences in the DFT code (59 atoms): 193 s on 16 vCPUs (AMD EPYC)."]}